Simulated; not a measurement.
{"formula": "Bi12AlO20", "space_group": "I23", "property": "plasma frequency and Fermi velocity", "method": {"name": "r²SCAN", "program": "The DFT code and BoltzTraP2 26.3.1", "known_error": "In our tests on 28 metals, its plasma frequencies missed the measured ones by 13% in the median and were mostly too high, most of all in the magnets Fe and FeSn, at 1.7 and 2.6 times the measured."}, "notes": ["BoltzTraP2 interpolated the bands from 35 irreducible k-points. The sums over the Fermi surface are at 300 K, without spin–orbit coupling. The plasma frequency is Drude's, unscreened. All electrons are taken to have one mean free path λ, which isn't calculated. Correlations that make electrons heavier are left out."], "caution": "The crystal's structure or ground state is in some doubt; see the notes after the results.", "values": {"plasma_frequency_eV": 1.01, "rms_fermi_velocity_1e5_m_per_s": 1.23, "resistivity_times_mean_free_path_1e-16_ohm_m2": 62.5}, "structure": {"cell": {"a": 10.104}, "sites": [["Bi", "24f", 0.0106, 0.1747, 0.3156], ["Al", "2a", 0, 0, 0], ["O", "8c", 0.1914, 0.1914, 0.1914], ["O", "8c", 0.398, 0.398, 0.398], ["O", "24f", 0.0161, 0.3664, 0.7518]], "relaxed_in": "r²SCAN", "starting_structure": "a calculated one from the Materials Project"}, "ground_state": {"method": "r²SCAN", "program": "dft", "energy_above_hull_meV_per_atom": 31, "magnetic_order": "none"}, "notes_on_the_results": {"notes": ["On their own k-mesh, these sums have 0.40 states per eV and atom at the Fermi level.", "The remaining notes are on the crystal's structure and ground state.", "The ground state's Fermi level lies about 0.1 eV below a gap of about 2.8 eV, with 1 hole between them for every 33 atoms. A functional without exact exchange, or a high symmetry, can spread out a carrier that the real crystal traps."]}, "run_times": {"this_property": ["r²SCAN single point with band energies, 3 runs (33 atoms, 5×5×5 k-mesh): from 20 s (bands at 18 k-points) to 3.1 min (bands at 320 k-points) on 16 vCPUs (AMD EPYC), summing to 3.9 min.", "BoltzTraP2, band interpolation and Boltzmann transport, 2 runs (33 atoms, 7 bands): 2 s (18 irreducible k-points) and 2 s (35 irreducible k-points) on 4 vCPUs (AMD EPYC).", "Together these used 62 vCPU-minutes."]}}